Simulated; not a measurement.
{"formula": "MnCoSn", "space_group": "Pmmn", "property": "electric field gradients and quadrupole couplings", "method": {"name": "r²SCAN", "program": "dft", "known_error": "In our tests on 74 crystals, none a known magnet or with a U, 83 quadrupole couplings lay typically 10% from the measured ones, but small ones can be far off, and in four salts with nearly degenerate d orbitals Fe's Mössbauer splittings were mostly 1.6 to 3 times too large."}, "notes": ["The gradients are for atoms at rest. Vzz is the tensor's principal value of largest size. A coupling is the size of eQVzz/h, for the isotope's tabulated quadrupole moment Q (Stone, IAEA, INDC(NDS)-0833, 2021). A site's number counts its element's sites in the structure's order.", "Spin–orbit coupling is left out, which can move the gradients at and beside Sn. In our tests it moved some heavy elements' by next to nothing, and Bi's in Bi₂Se₃ by over half.", "The gradients are those of the magnetic state, whose order, uneven filling of the orbitals or slight distortion can give a site a gradient or an asymmetry that the structure's symmetry forbids. Where it makes a site's atoms differ, the largest is given. An NQR line leaves out the hyperfine field of that order, which would split it.", "The remaining notes are on the crystal's structure and ground state.", "r²SCAN puts the magnetic metals Cr, Fe and Co too low in energy beside many of their compounds, so one that has been made can seem unstable, most of all where that element is among its competing phases. r²SCAN puts grey tin, the reference for Sn, about 0.1 eV per atom too far below white tin, the metal (against the real difference in Mehl et al., arXiv:2010.07168). So a metal's formation energy can be about 0.1 eV too high for each Sn atom, as our fit to measured intermetallics also finds, with a wide scatter. That changes its energy above the hull only where elemental Sn is a competing phase.", "r²SCAN can give a metal moments that are too large, or that the real one lacks, and can choose the wrong order.", "r²SCAN's large moments on Mn made several metals' volumes over 5% too large in our tests."], "caution": "Some of these results are doubtful; see the notes after them.", "values": {"sites": {"Mn": {"Vzz_1e21_V_per_m2": 7.95, "asymmetry": 0.16, "isotope": "55Mn", "quadrupole_coupling_size_MHz": 63.4, "highest_NQR_line_MHz": 18.9}, "Co1": {"Vzz_1e21_V_per_m2": -7.47, "asymmetry": 0.32, "Vzz_axis": "along a", "isotope": "59Co", "quadrupole_coupling_size_MHz": 75.9, "highest_NQR_line_MHz": 16.1}, "Co2": {"Vzz_1e21_V_per_m2": -3.72, "asymmetry": 0.81, "Vzz_axis": "along a", "isotope": "59Co", "quadrupole_coupling_size_MHz": 37.8, "highest_NQR_line_MHz": 7.53}, "Sn1": {"Vzz_1e21_V_per_m2": -14.3, "asymmetry": 0.66}, "Sn2": {"Vzz_1e21_V_per_m2": -13.6, "asymmetry": 0.94}}}, "structure": {"origin_choice": 2, "cell": {"a": 4.111, "b": 5.39, "c": 8.387}, "sites": [["Mn", "4e", 0.25, 0.0003, 0.2479], ["Co", "2a", 0.25, 0.25, 0.6508], ["Co", "2b", 0.25, 0.75, 0.8474], ["Sn", "2a", 0.25, 0.25, 0.9502], ["Sn", "2b", 0.25, 0.75, 0.5488]], "relaxed_in": "r²SCAN", "starting_structure": "a calculated one from the Open Quantum Materials Database"}, "ground_state": {"method": "r²SCAN", "program": "dft", "energy_above_hull_meV_per_atom": 118, "magnetic_order": "antiferromagnetic"}, "notes_on_the_results": {"notes": ["By Löwdin's projections, Co1's d orbitals hold 7.95 electrons, and dxy + dx²−y² − (dxz + dyz)/2 − dz² is −0.15, with z along the axis of Vzz; Co2's d orbitals hold 7.99 electrons, and dxy + dx²−y² − (dxz + dyz)/2 − dz² is −0.01, with z along the axis of Vzz. These counts move charge from anions to cations, so they compare only between sites with like neighbours, and to about 0.03 electron. A positive imbalance makes Vzz more positive, but uneven p orbitals, which aren't counted, often outweigh it.", "At Mn, Sn1 and Sn2, a coarser mesh of k-points may change the gradient by up to a quarter, or by 0.04 × 10²¹ V/m² where it is small.", "Where the asymmetry is near 1, Vzz's sign and axis say little.", "The remaining notes are on the crystal's structure and ground state.", "The crystal's structure is within 0.1 Å of space group Cmcm.", "The crystal's relaxation began in space group P6_3/mmc with 6 atoms in the primitive cell, and didn't keep that symmetry.", "Against the structure on which the magnetic orders were first compared, the lowest one's relaxation strains the crystal by up to 10.5% and shifts atoms by up to 0.52 Å."]}, "run_times": {"this_property": ["r²SCAN single point with electric field gradients, 2 runs (24 atoms, spin-polarised): 2.7 min (252 k-points) and 4.4 min (504 k-points) on 16 vCPUs (AMD EPYC).", "r²SCAN single point (24 atoms, 252 k-points, spin-polarised): 3.5 min on 16 vCPUs (AMD EPYC).", "Together these used 2.8 vCPU-hours."]}}